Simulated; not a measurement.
{"formula": "Sr6Sn2Si", "space_group": "P-62m", "property": "Mössbauer parameters", "of": {"nucleus": "119Sn"}, "method": {"name": "r²SCAN", "program": "dft", "known_error": "In our tests its isomer shifts missed 27 measured ones by 0.12 mm/s on average, and its splittings were typically a quarter off, and too large for tin(II)."}, "notes": ["The parameters are for atoms at rest. Velocities are for the γ ray of 23.87 keV. The splitting has the sign of eQVzz, for the excited level's tabulated quadrupole moment Q of −132 mb (Stone, IAEA, INDC(NDS)-0833, 2021).", "The isomer shift is against CaSnO₃ or SnO₂, from the density at the nucleus by a straight line that is fitted to the measured shifts of 27 sites. How well it ranks similar crystals hasn't been tested.", "Spin–orbit coupling is left out, which can move the gradients at and beside Sn. In our tests it moved some heavy elements' by next to nothing, and Bi's in Bi₂Se₃ by over half."], "caution": "The crystal's structure or ground state is in some doubt; see the notes after the results.", "structure": {"cell": {"a": 8.736, "c": 5.01}, "sites": [["Sr", "3f", 0.2487, 0, 0], ["Sr", "3g", 0.5869, 0, 0.5], ["Sn", "2c", "1/3", "2/3", 0], ["Si", "1b", 0, 0, 0.5]], "relaxed_in": "r²SCAN", "starting_structure": "a calculated one from the Alexandria database"}, "values": {"sites": {"Sn": {"isomer_shift_mm_per_s": 1.84, "quadrupole_splitting_mm_per_s": -0.31, "Vzz_1e21_V_per_m2": 3.79, "asymmetry": 0, "Vzz_axis": "along c"}}}, "ground_state": {"method": "r²SCAN", "program": "dft", "energy_above_hull_meV_per_atom": 38, "magnetic_order": "none"}, "notes_on_the_results": {"notes": ["By Löwdin's projections, Sn's valence shell holds 1.33 s and 3.40 p electrons, of which the p orbital along the axis of Vzz holds 1.12 electrons, and the two across it 1.14 each on average. These counts move charge from anions to cations, so they compare only between sites with like neighbours, and to about 0.03 electron. In our tests an imbalance of under 0.2 electron followed the gradient poorly. In a few test crystals an s electron was worth about +3.6 mm/s of shift, and a p electron −0.4.", "The remaining notes are on the crystal's structure and ground state.", "The ground state's bands, in r²SCAN, touch or overlap only slightly, and that functional can close a real gap."]}, "run_times": {"this_property": ["r²SCAN single point with electric field gradients, 2 runs (9 atoms): 18 s (832 k-points) and 22 s (1,600 k-points) on 16 vCPUs (AMD EPYC).", "r²SCAN single point (9 atoms, 360 k-points): 32 s on 4 vCPUs (AMD EPYC).", "Together these used 13 vCPU-minutes."]}}